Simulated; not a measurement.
{"formula": "IrSbAs", "space_group": "P2_1/c", "property": "point defect", "of": {"defect": "Ir vacancy"}, "method": {"name": "r²SCAN supercell at one k-point, searched from several starting structures in PBEsol, corrected for its size, and set against HSE06's band edges", "program": "VASP 6.6.1, with our DFT code for the band edges and the permittivity, and pydefect 0.10.1 for the correction"}, "notes": ["Charges from +3 to −3 were calculated, in a supercell of 48 atoms whose images lie 9.5 Å apart. There, at one mean-value k-point, away from Γ, VASP relaxed 18 defect structures with PBEsol, and then, with r²SCAN, the best at each charge that the defect held. A relaxation stops, often at its first step in the second functional, once it is predicted to gain under 4 meV more in the first or 8 meV in the second, and that gain is counted. One that runs out of steps may have up to 50 meV left. The size correction (after Kumagai and Oba) uses a static permittivity of 26 to 28 by axis.", "Two or more of the vacancy's holes can bond the anions around it in many ways, and the search began from few of those. In our tests on cations' vacancies a wider one lowered some states by over 1 eV, and changed the stable charges of 25 of 38, mostly by adding a positive one low in the gap. So at the charges that hold that many holes the energy may be too high, and a stable charge or a level may be missing or wrong.", "Each charge's spin was chosen at a k-point that splits degenerate levels, and in PBEsol unless another came close there, so a higher one may be the true one."], "caution": "The crystal's structure or ground state is in some doubt; see the notes after the results.", "structure": {"cell": {"a": 6.383, "b": 6.344, "c": 6.442, "beta": 113.64}, "sites": [["Ir", "4e", 0.2153, 0.008, 0.204], ["Sb", "4e", 0.3459, 0.6276, 0.1301], ["As", "4e", 0.1524, 0.136, 0.8226]], "relaxed_in": "r²SCAN", "starting_structure": "a calculated one from the Alexandria database"}, "values": {"host_band_gap_eV": 1.27, "stable_charges": [0, -1, -2], "further_charges_may_be_stable": true, "transition_levels": [{"charges": "0/-1", "above_valence_band_eV": 0.61, "below_conduction_band_eV": 0.66}, {"charges": "-1/-2", "above_valence_band_eV": 0.97, "below_conduction_band_eV": 0.31}], "formation_energy_with_fermi_level_at_valence_band_top_eV": {"0": 2.96, "-1": 3.57, "-2": 4.54}, "formation_energy_with_fermi_level_in_mid_gap_eV": 2.94, "growth_for_these_energies": {"favours_the_defect": "most", "chemical_potentials_from_elements_at_0_K_eV": {"Ir": -1.13}, "in_equilibrium_with": ["solid IrAs₃ from the Materials Project", "solid IrSb₃ from the Materials Project"]}, "opposite_growth": {"chemical_potentials_from_elements_at_0_K_eV": {"Ir": 0.0}, "in_equilibrium_with": ["elemental Ir"], "adds_to_formation_energy_eV": 1.13}, "unpaired_electrons": {"0": 1, "-1": null, "-2": 1}, "capture_of_a_carrier": {"charge_before": 0, "captures": "electron", "zero_phonon_line_eV": 0.66, "relaxation_energy_eV": 0.12, "mean_phonon_energy_meV": 16, "huang_rhys_factor": 7.3, "classical_barrier_to_nonradiative_capture_eV": 0.63, "emission_peak_if_radiative_eV": 0.54, "emission_width_at_300_K_eV": 0.19}}, "ground_state": {"method": "r²SCAN", "program": "our DFT code", "energy_above_hull_meV_per_atom": 0, "magnetic_order": "none"}, "notes_on_the_results": {"notes": ["Aligned by the mean electrostatic potential, HSE06's valence-band top lies 0.18 eV below r²SCAN's, and its conduction-band bottom 0.14 eV above r²SCAN's, whose gap is 0.95 eV with the supercell's settings. These values leave out spin–orbit coupling, which narrows the ground state's gap by 0.05 eV. Unless it is said below, a deep level stays put while those edges move, so its depth changes by that edge's shift.", "At a charge of −2 the electron has a wide orbital made of the band's own states, so that electron's energy is counted from the conduction-band bottom, and moves with it from r²SCAN to HSE06. It isn't clear whether one of its orbitals shifts with a band edge from r²SCAN to HSE06, which leaves its donor level (between 0.79 and 1.27 eV below the conduction-band bottom) unsettled.", "At a charge of 0, with one unpaired electron and 49% of the atoms' spin on one As, two Sb and two Ir, its 3 nearest As (at first 2.46 Å away) move about 0.05 Å inwards, its 3 nearest Sb (at first 2.67 Å away) move about 0.05 Å inwards, and its nearest Ir (at first 2.95 Å away) moves by under 0.05 Å on average. At a charge of −1, its 3 nearest As (at first 2.46 Å away) move by up to 0.2 Å inwards, its 3 nearest Sb (at first 2.67 Å away) move about 0.1 Å inwards, and its nearest Ir (at first 2.95 Å away) moves about 0.05 Å inwards. At a charge of −2, with one unpaired electron and 39% of the atoms' spin on one Sb, one Ir and one As, its 3 nearest As (at first 2.46 Å away) move about 0.1 Å inwards, its 3 nearest Sb (at first 2.67 Å away) move about 0.1 Å inwards, and its nearest Ir (at first 2.95 Å away) moves by under 0.05 Å on average.", "At a charge of 0 the defect can capture an electron from the conduction-band bottom, which frees 0.66 eV. The atoms then move, by 2.0 amu^½ Å in mass-weighted distance, and give 0.12 eV to phonons, so the emission peaks at 0.54 eV. Of that relaxation, 0.03 eV is the correction for the cell's size, mostly for the ions' polarisation beyond it. The motion and its forces are only those within the cell. By the forces that set off that motion, the phonons' mean energy is 16 meV, and so the Huang–Rhys factor is 7.3. That makes the band 0.10 eV wide at half its height in the cold, and 0.19 eV at 300 K. The two states' parabolas cross 0.63 eV up, which is the classical barrier to capture without light. Any error in HSE06's gap passes into these energies. Stiff modes rule the phonons' mean energy, so the Huang–Rhys factor is a lower bound. In our tests in GaN, this method's emission peaks were 0.15 to 0.9 eV too low.", "The spin isn't settled, since with two unpaired electrons the charge of −1 lies only about 0.06 eV higher than with none. This method has missed carriers that trap themselves on low-spin Co in its oxides, so it may miss one on Ir here, and a level near a band edge may in truth be deeper.", "These further numbers aren't settled. States at a charge of +1 and −3 aren't counted, since a carrier is too loosely held for this method to be trusted on its energy. If they are counted, then by r²SCAN's own states, at +1, 0, −1, −2 and −3, (+1/0) lies 0.13 eV above the valence-band top, and (−2/−3) lies 0.10 eV below the conduction-band bottom. A carrier in a wide orbital is counted from its band edge there, and moves with it from r²SCAN to HSE06. The energy of so spread an electron depends on the cell. At its one k-point, the perfect crystal's lowest empty level lies 0.09 eV above the conduction-band bottom. The energy of so spread a hole depends on the cell. At its one k-point, the perfect crystal's highest filled level lies 0.18 eV below the valence-band top.", "The remaining notes are on the crystal's structure and ground state.", "Without spin–orbit coupling, a narrow gap in r²SCAN of a compound of Sb, Te, Hg or Tl can be too wide as well as too narrow."], "on_the_method": {"known_error": "This sort of defect wasn't checked systematically, but donors' levels deeper than 0.1 eV were 0.4 eV from measured ones on average, and anion vacancies' 0.6 eV; formation energies were 0.5 eV off for Schottky and Frenkel pairs, nearly all in halides, and a like calculation of neutral oxygen vacancies was 0.8 eV off."}}, "run_times": {"this_property": ["Our DFT code, r²SCAN single point (12 atoms, 40 k-points): 13 s on 4 vCPUs (AMD EPYC).", "Our DFT code, HSE06 single point with band energies (12 atoms, 72 k-points, bands at 5 k-points): 4.0 min on 16 vCPUs (AMD EPYC).", "Our DFT code, r²SCAN single point with band energies (12 atoms, 80 k-points, bands at 4 k-points): 13 s on 4 vCPUs (AMD EPYC).", "Our DFT code, r²SCAN DFPT Γ-point phonons, permittivity and Born charges with their ground state (12 atoms, 96 k-points, 490-point k-mesh for the density and further k-points of its own for the field's response): 3.8 min on 16 vCPUs (AMD EPYC).", "pydefect, finite-size charge corrections, 23 runs: 2 to 4 s each on 4 vCPUs, summing to 53 s.", "Its runs, timed or not, include those on the perfect crystal, and any on an element, but not those behind its hull of competing phases."]}}